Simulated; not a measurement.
{"what": "The least recoil energy that knocks Cl off a surface, as in sputtering and in the ion step of plasma atomic layer etching", "surface": "Si(111), with one Cl on each top Si atom", "kick": "It's given to the Cl atom, 50° from the outward normal, towards one azimuth that was drawn at random from those with no atom straight ahead.", "series": "Other records change the material, its ending, the modifier, its coverage, the kicked atoms or the angle.", "method": "Born–Oppenheimer molecular dynamics in plane-wave PAW DFT, with r²SCAN in VASP, a cutoff of 400 eV and no dipole correction. It has a shifted 2×2 mesh, Gaussian smearing of 0.08 eV, whose free energy it follows, and the PAW files Cl, H and Si.", "search": "The kicked atoms are given one common velocity, and the rest start still, at 0 K. Velocity Verlet moves them on VASP's forces, with no thermostat and a time step that keeps each move under about 0.1 Å. As bonds stretch, the electrons are solved again from spin-polarised starts, and a lower state is taken. A trial near the threshold then goes back to about where that state became the lower. The energy that it still gains is added to the outward motion of the kicked atoms and their ligands. A trial ends once the leading atom has turned back, or has come clear, with whatever it carries, by 2.5 Å more than the covalent radii's sum and at least 4 Å, or by 0.8 Å less once it's over the whole slab and pulled by under 0.2 eV/Å. One that does neither in 1.6 ps or 700 steps, or that nears the slab's next image, counts as not leaving. One that is clear counts as leaving if it has energy to spare. That is its kinetic energy along the normal, less the binding that remains and the numerical drift of the total energy, of which a hot molecule, or one with atoms that weren't kicked, is charged only its rise's share. The binding comes from the slab and the fragment calculated apart, each neutral and as it stands. Kicks are tried until one that takes it off and one that doesn't lie within 6%. That assumes that a stronger kick never does less, which can fail where the atom runs into others or can take them with it. Where that seemed likely, a weaker kick was tried too.", "limits": "This is one site and one direction, and counts only the first flight. What leaves is taken to be neutral, and the electrons stay in their lowest state that was found. Their total spin is free to change, which a real flight may be too quick for, and would then cost more. There are no vibrations, which would spread the threshold, and no spin–orbit coupling, which would lower it for a heavy open-shell atom. It isn't the ion energy at which sputtering begins, since an ion passes on only part of its energy, and that has to be turned outwards.", "check_against_measurements": "Three thresholds in r²SCAN were checked against electron-beam damage. A threshold's largest part is the energy to free an atom, which was checked by 24 elements' cohesive energies, without zero-point or spin–orbit terms. In r²SCAN those are a mean of 0.36 eV (6%) off, and the differences between elements 0.51 eV (25%), of which 94% have the right sign. The three thresholds meet the marks that were set beforehand, but those differences miss theirs, of 20%, so a comparison between elemental solids is rough. Its bonds to other elements weren't checked.", "slab": "Cl₉H₉Si₅₄, over 115 Å². The slab was cut from the bulk crystal, with 3 bilayers and an H-capped back. The lowest bilayer and its H are held. Its lattice is r²SCAN+rVV10's, from our DFT code. Its free atoms were relaxed in r²SCAN in VASP, to a largest force of 0.03 eV/Å.", "threshold_in_r²SCAN": {"eV": 6.02, "between_eV": [5.974, 6.139], "found": "where the spare energy vanishes, by interpolation", "the_Cl_leaves_just_above_it_as": "Cl", "ratio_to_the_frozen_removal_energy": 1.5}, "the_kicked_atoms": {"about": "In r²SCAN, before the kick. Bonds are judged by distance, up to 1.25 times the covalent radii's sum, but none is counted between a compound's cations, and only one for an H on a non-metal. Bader's charges scatter by about 0.1 e between like atoms, and divide a bond between the host's own atoms unreliably.", "kicked_mass_Da": 35.5, "depth_of_the_Cl_under_the_highest_atom_Å": 0.0, "bonds_to_the_rest_Å": {"Cl–Si": [2.06]}, "Bader_charges_e": {"the_kicked_Cl": -0.72, "mean_of_the_atoms_that_hold_it": {"Si": 0.76}}, "the_slab's_gap_on_these_k_points_eV": 1.36}, "frozen_removal_energy": {"about": "The energy to take the kicked atoms far away with every atom frozen, theirs and the slab's, as single points on the r²SCAN structure. The slab and the free atoms are each neutral, and each the lowest that a few starting spins led to. The other methods start from r²SCAN's electronic states, and only rVV10 has long-range dispersion. Nothing relaxes, so it's more than a desorption energy.", "eV": {"r²SCAN": 4.02, "r²SCAN+rVV10": 4.17, "PBEsol": 4.29, "RPBE": 3.68, "HSE06": 3.99}, "the_methods": "agree that it costs energy", "spread_eV": 0.61, "spread_%_of_r²SCAN's": 15.1, "moments_in_r²SCAN_μB": {"free Cl": 1, "the slab that is left": 1.0}}, "trials_in_r²SCAN": [{"kick_eV": 5.663, "outcome": "Cl comes clear, but would fall back", "after_fs": 382, "steps_calculated": 115, "highest_rise_Å": 3.1, "kinetic_energy_along_the_normal_eV": 0.04, "binding_that_remains_eV": 0.23, "spare_eV": -0.19, "gained_by_changes_of_spin_state_eV": 0.03, "drift_of_the_total_energy_%_of_the_kick": 0.0}, {"kick_eV": 5.974, "outcome": "Cl comes clear, but would fall back", "after_fs": 224, "steps_calculated": 73, "highest_rise_Å": 3.65, "kinetic_energy_along_the_normal_eV": 0.3, "binding_that_remains_eV": 0.33, "spare_eV": -0.03, "gained_by_changes_of_spin_state_eV": 0.02, "drift_of_the_total_energy_%_of_the_kick": 0.0}, {"kick_eV": 6.139, "outcome": "Cl leaves", "after_fs": 180, "steps_calculated": 62, "highest_rise_Å": 3.39, "kinetic_energy_along_the_normal_eV": 0.47, "binding_that_remains_eV": 0.37, "spare_eV": 0.08, "gained_by_changes_of_spin_state_eV": 0.04, "drift_of_the_total_energy_%_of_the_kick": 0.3}, {"kick_eV": 9.229, "outcome": "Cl leaves", "after_fs": 97, "steps_calculated": 59, "highest_rise_Å": 3.37, "kinetic_energy_along_the_normal_eV": 2.13, "binding_that_remains_eV": 0.24, "spare_eV": 1.89, "gained_by_changes_of_spin_state_eV": 0.13, "drift_of_the_total_energy_%_of_the_kick": -0.1}], "the_slowest_flight_that_left": {"about": "In r²SCAN, after the kick of 6.139 eV. The rise, the kinetic energy and the pull are along the normal, for the centre of mass of the kicked atoms with any ligands that hung on them, less any that have broken away. Their moment is that within the PAW spheres, which hold only part of it.", "columns": ["fs", "rise_Å", "kinetic_energy_eV", "the_cell's_potential_energy_eV", "pull_back_eV_per_Å", "moment_μB"], "rows": [[16.07, 0.54, 1.44, 1.45, 2.53, 0.0], [39.5, 1.04, 0.53, 3.72, 0.8, 0.0], [69.51, 1.53, 0.53, 4.49, -0.1, 0.38], [100.42, 2.07, 0.54, 4.69, 0.03, 0.49], [128.14, 2.54, 0.52, 4.51, 0.06, 0.52], [155.96, 3.0, 0.49, 4.58, 0.06, 0.49]], "hardest_pull_eV_per_Å": 2.64, "at_a_rise_of_Å": 0.43, "as_Cl_comes_clear": {"angle_from_the_normal_deg": 43, "kinetic_energy_of_its_sideways_motion_eV": 0.42, "kinetic_energy_of_the_slab_eV": 0.74, "largest_move_of_an_atom_of_the_slab_Å": 0.65}}, "least_energy_of_a_particle_that_could_give_the_kick": {"about": "By the kinematics of one elastic head-on collision, from the r²SCAN threshold. They hold only for one direct hit from behind the atom, as by an electron that has crossed a thin foil, and aren't thresholds for a plasma's ions.", "an_ion_eV": {"He": 16.5, "Ne": 6.51, "Ar": 6.04, "Kr": 7.2, "Xe": 8.99}, "an_electron_keV": 89.4}, "tests_of_the_method": {"The frozen removal energy in r²SCAN on a Γ-centred 3×3 mesh": {"eV": 4.02, "difference_eV": 0.0, "difference_%": 0.0}}, "structure": {"about": "In Å, with atoms counted from 0.", "cell": [[11.531, 0.0, 0.0], [-5.766, 9.986, 0.0], [0.0, 0.0, 24.6]], "symbols": ["Si", "Si", "Si", "Si", "Si", "Si", "Si", "Si", "Si", "Si", "Si", "Si", "Si", "Si", "Si", "Si", "Si", "Si", "Si", "Si", "Si", "Si", "Si", "Si", "Si", "Si", "Si", "Si", "Si", "Si", "Si", "Si", "Si", "Si", "Si", "Si", "Si", "Si", "Si", "Si", "Si", "Si", "Si", "Si", "Si", "Si", "Si", "Si", "Si", "Si", "Si", "Si", "Si", "Si", "H", "H", "H", "H", "H", "H", "H", "H", "H", "Cl", "Cl", "Cl", "Cl", "Cl", "Cl", "Cl", "Cl", "Cl"], "positions": [[1.922, 7.767, 3.495], [5.766, 1.11, 3.495], [3.844, 4.438, 3.495], [5.766, 7.767, 3.495], [9.609, 1.11, 3.495], [7.687, 4.438, 3.495], [-1.922, 7.767, 3.495], [1.922, 1.11, 3.495], [0.0, 4.438, 3.495], [0.0, 6.658, 4.28], [3.844, 0.0, 4.28], [1.922, 3.329, 4.28], [3.844, 6.658, 4.28], [7.687, 0.0, 4.28], [5.766, 3.329, 4.28], [-3.844, 6.658, 4.28], [0.0, 0.0, 4.28], [-1.922, 3.329, 4.28], [3.844, 6.658, 6.628], [7.688, 0.0, 6.628], [5.766, 3.329, 6.628], [-3.843, 6.658, 6.628], [0.0, 0.0, 6.628], [-1.922, 3.329, 6.628], [0.0, 6.658, 6.628], [3.844, 0.0, 6.628], [1.922, 3.329, 6.628], [1.923, 5.548, 7.415], [0.001, 8.876, 7.415], [3.844, 2.219, 7.415], [5.766, 5.548, 7.415], [3.844, 8.876, 7.415], [7.688, 2.219, 7.415], [-1.921, 5.548, 7.415], [-3.843, 8.876, 7.415], [0.001, 2.219, 7.415], [5.766, 5.548, 9.77], [3.844, 8.877, 9.77], [7.688, 2.22, 9.77], [-1.921, 5.548, 9.77], [-3.843, 8.877, 9.77], [0.001, 2.22, 9.77], [1.922, 5.548, 9.77], [0.0, 8.877, 9.77], [3.844, 2.219, 9.77], [3.845, 4.438, 10.541], [1.923, 7.767, 10.541], [5.767, 1.11, 10.541], [7.688, 4.438, 10.541], [5.766, 7.767, 10.541], [9.61, 1.11, 10.541], [0.001, 4.438, 10.54], [-1.921, 7.767, 10.541], [1.923, 1.11, 10.541], [1.922, 7.767, 2.0], [5.765, 1.11, 2.0], [3.843, 4.438, 2.0], [5.765, 7.767, 2.0], [9.609, 1.11, 2.0], [7.687, 4.438, 2.0], [-1.922, 7.767, 2.0], [1.922, 1.11, 2.0], [0.0, 4.438, 2.0], [3.846, 4.438, 12.603], [1.924, 7.768, 12.602], [5.767, 1.11, 12.602], [7.689, 4.438, 12.603], [5.766, 7.767, 12.603], [9.61, 1.109, 12.602], [0.002, 4.438, 12.602], [-1.92, 7.767, 12.603], [1.924, 1.109, 12.602]], "held_atoms": [0, 1, 2, 3, 4, 5, 6, 7, 8, 9, 10, 11, 12, 13, 14, 15, 16, 17, 54, 55, 56, 57, 58, 59, 60, 61, 62], "kicked_atoms": [63], "direction_of_the_kick": [0.57, 0.512, 0.643], "moves_of_over_0.2_Å_by_the_end_of_the_trial_at_6.139_eV": {"Si 36": [0.16, 0.14, 0.17], "Si 45": [0.09, 0.08, -0.48], "Si 49": [0.12, 0.21, 0.08], "Cl 63": [2.84, 2.55, 3.39], "Cl 66": [0.41, -0.16, 0.05], "Cl 67": [0.19, 0.62, -0.02], "Cl 71": [0.18, 0.3, 0.07]}}, "run_times": ["r²SCAN relaxation in VASP (72 atoms): 329 s on 32 vCPUs (AMD EPYC).", "single point in VASP (r²SCAN), 8 runs (71 to 72 atoms): 76 to 444 s each on 32 vCPUs (AMD EPYC, Intel Xeon).", "single points of a free atom or molecule in VASP, in several spin states (r²SCAN) (1 atoms): 31 s on 16 vCPUs (AMD EPYC).", "a leg of a r²SCAN trajectory in VASP, 12 runs (72 atoms): 1,970 to 8,958 s each on 32 vCPUs (AMD EPYC, Intel Xeon).", "single points in VASP (r²SCAN, r²SCAN+rVV10, PBEsol, RPBE), 2 runs (71 to 72 atoms): 174 to 239 s each on 32 vCPUs (AMD EPYC, Intel Xeon).", "single points of a free atom or molecule in VASP, in several spin states (r²SCAN, r²SCAN+rVV10, PBEsol, RPBE) (1 atoms): 41 s on 16 vCPUs (AMD EPYC).", "r²SCAN single point in VASP, with Bader's charges by critic2 (72 atoms): 129 s on 32 vCPUs (AMD EPYC).", "single points in VASP (r²SCAN, HSE06), 2 runs (71 to 72 atoms): 853 to 2,097 s each on 32 vCPUs (AMD EPYC).", "single points of a free atom or molecule in VASP, in several spin states (r²SCAN, HSE06) (1 atoms): 42 s on 16 vCPUs (Intel Xeon)."]}